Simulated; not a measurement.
{"step": "Ir(CH2CHCH2)(CO)3* + O* → Ir(CH2CCH2)(CO)3* + OH*", "face": "Ir(111)", "about": "Part of a network of reactions for the thermal atomic layer deposition of Ir on itself. The slab was cut from the crystal at rev-vdW-DF2's lattice (a = 3.859 Å), and is 11.1 Å thick, with its lowest 67% of atoms held. In rev-vdW-DF2's tests of this slab with Cl, CO and an adatom, a finer k-mesh than the energies' moved an energy of adsorption by up to 0.02 eV (1.0%), a wider cell (where the site was the same) by 0.05 eV (2.3%), and more held layers by 0.06 eV (2.9%), where the percentages are of those energies' mean size.", "method": "Plane-wave PAW DFT in our DFT code. rev-vdW-DF2 made the structures and vibrations, from starts that learned potentials proposed, and r²SCAN+rVV10, optB88-vdW and RPBE are single points on those structures. optB88-vdW is close kin to rev-vdW-DF2, so their agreement shows little, and RPBE has no dispersion, so it binds large fragments too weakly. A star marks what is adsorbed. Each fragment is alone in its cell on a clean face, where a film that grows is crowded and rough. Energies are electronic, with no zero-point energy unless they say so. The slab is Ir150, with its lowest 100 atoms held, in a cell of 1.61 nm² by 30 Å, with a dipole correction. Its k-mesh is 2×2 shifted for structures and 3×3 shifted for energies, which are extrapolated from a Gaussian smearing of 0.2 eV. Each energy had a search for lower electronic states. rev-vdW-DF2's also tested for a magnet, and the other methods have spin only where it found one. Wavenumbers are with the slab held still, so by the reduced mass the stretch of a bond to one of its atoms is too low, by up to about half where that atom is much the lighter. Reactants and products are each at their lowest found, and apart, from runs that aren't among those timed here. For a metal complex that any cycle doses, a whole silane, H2, O2, O3 and N2O, that is only among the forms in which it lands from the gas. Atoms count as bonded within 1.22 times the sum of their covalent radii plus 0.1 Å, and hollows of different stacking aren't told apart.", "search": "The learned potential PET-MAD began 18 scans and 40 guesses with the bonds half made, and refined the lowest, which it also tried at 24 other places. Another learned potential climbed from 32 copies of the lowest tops. A second search began from a low pose of Ir(CH2CHCH2)(CO)3* that DFT had relaxed. DFT tried 3 of the lowest paths, and a lower one may exist. Moves between sites and conformers are taken to be faster than the step. One calculator jumped between all these structures, which is the likely cause of any warning on its trajectory's energy.", "known_errors": ["Against 15 barriers of small molecules on Ru, Rh, Ir and NiAl, derived from measurements (three are those of functionals that match molecular beams, one of them RPBE), the mean absolute error was 0.41 eV (46% of the mean size) in rev-vdW-DF2, 0.50 (55%) in r²SCAN+rVV10, 0.35 (39%) in optB88-vdW and 0.16 (18%) in RPBE. On average rev-vdW-DF2 put the 7 from the gas 0.56 eV (77%) too low, the 5 splittings on the surface 0.29 eV (31%) too low and the 3 recombinations 0.28 eV (22%) too high. In rev-vdW-DF2, 29 differences between them of over 0.2 eV (0.87 on average) were 58% off, and 86% had the right sign. So rev-vdW-DF2 missed our pass mark (0.2 eV and 25%, with differences under 50% off and 85% right in sign). RPBE met it. Trends between faces are barely tested. No measured case had a halogen, a precursor or a large ligand, or was on Mo or a silicide.", "In all 26 whole reactions that were checked against tabulated enthalpies (of metal halides, carbonyls and RuO₄), all four methods put the way from the gaseous precursor to the film too far uphill, by a mean 1.6 to 1.9 eV a molecule (47% to 57% of the mean size). Their spread doesn't show this error, and how it's shared among the steps is unknown.", "A random 162 steps were searched again on PET-MAD alone, about three times as hard and from another seed. In rev-vdW-DF2 its top was over 0.1 eV lower (about 14% of a typical barrier) in 24, and that much higher in 11. Only 10 of the lower ones were converged saddles that lead to the products, and those were at most 0.5 eV lower.", "As a test of the program alone, VASP made r²SCAN+rVV10 single points on the same structures for 1099 steps of smaller fragments without spin. Its barriers differed from our DFT code's by a mean 0.004 eV (0.6% of their mean size), and by at most 0.03."], "outcome": "The top is a saddle that was converged on DFT's forces, with a negative curvature along its mode. DFT relaxations from its two sides gave the structures before and after it. Those could stop at 0.05 eV/Å, so either may be a shelf and no true minimum.", "top_above_the_reactants_eV": {"rev-vdW-DF2": 1.49, "r²SCAN+rVV10": 1.6, "optB88-vdW": 1.52, "RPBE": 1.7, "range": "0.21 eV, 13% of their mean size (0.11 eV without RPBE)"}, "reaction_energy_eV": {"rev-vdW-DF2": -0.02, "r²SCAN+rVV10": -0.03, "optB88-vdW": 0.0, "RPBE": 0.02, "range": "0.05 eV, of values near zero (0.03 eV without RPBE)", "signs": "too near zero to tell"}, "rates": {"about": "By transition-state theory, at kT/h over the highest in free energy of the top and the two sides, with no tunnelling, diffusion or count of equivalent paths. Where two fragments meet, a constant is per site, and is to be multiplied by both coverages. The adsorbate's atoms vibrate harmonically on a rigid slab, with imaginary modes and those under 50 cm⁻¹ raised to that, which understates the entropy of what is loosely bound.", "°C": [200, 300, 400], "forward": {"rev-vdW-DF2_zero_point_change_to_the_top_eV": -0.18, "rev-vdW-DF2_prefactor_over_the_top_at_300_°C_per_s": "9.8e+12", "log10_rate_constant_per_s": {"rev-vdW-DF2": [-1.0, 1.5, 3.3], "r²SCAN+rVV10": [-2.2, 0.5, 2.4], "optB88-vdW": [-1.3, 1.3, 3.1], "RPBE": [-3.3, -0.4, 1.7], "range": [2.3, 1.9, 1.6], "range_without_RPBE": [1.2, 1.0, 0.9]}}, "backward": {"rev-vdW-DF2_zero_point_change_to_the_top_eV": -0.11, "rev-vdW-DF2_prefactor_over_the_top_at_300_°C_per_s": "1.1e+12", "log10_rate_constant_per_s": {"rev-vdW-DF2": [-2.8, -0.2, 1.6], "r²SCAN+rVV10": [-4.0, -1.2, 0.7], "optB88-vdW": [-2.9, -0.3, 1.6], "RPBE": [-4.7, -1.8, 0.3], "range": [1.9, 1.6, 1.3], "range_without_RPBE": [1.2, 1.0, 0.9]}}}, "in_rev-vdW-DF2": {"apart": {"Ir(CH2CHCH2)(CO)3*": "Ir to 3 Ir; C to 1 Ir (×2); C to 3 Ir", "O*": "O to 3 Ir", "Ir(CH2CCH2)(CO)3*": "Ir to 3 Ir; C to 1 Ir (×5)", "OH*": "O to 2 Ir"}, "along_the_path": {"before": {"eV_against_the_top_on_the_structures_mesh": -0.95, "parting_C5–H6_Å": 1.1, "forming_H6–O16_Å": 2.41, "bonded": "Ir to 3 Ir; C to 1 Ir (×4); O to 3 Ir"}, "top": {"eV_against_the_top_on_the_structures_mesh": 0.0, "parting_C5–H6_Å": 1.34, "forming_H6–O16_Å": 1.31, "bonded": "Ir to 3 Ir; C to 1 Ir (×4); O to 2 Ir"}, "after": {"eV_against_the_top_on_the_structures_mesh": -0.7, "parting_C5–H6_Å": 2.26, "forming_H6–O16_Å": 0.98, "bonded": "Ir to 3 Ir; C to 1 Ir (×4); O to 2 Ir"}}, "at_the_top": {"bonds_to_the_slab_Å": {"Ir1–Ir(s)": [2.63, 2.65, 2.89], "C5–Ir(s)": [2.11], "C7–Ir(s)": [2.14], "C10–Ir(s)": [2.13], "C14–Ir(s)": [2.07], "O16–Ir(s)": [2.07, 2.08]}, "own_bonds_Å": {"Ir1–C2": 2.26, "C2–C5": 1.45, "C5–H6": 1.34, "C5–C7": 1.49, "Ir1–C10": 2.0, "C10–O11": 1.18, "Ir1–C12": 1.87, "C12–O13": 1.15, "Ir1–C14": 2.04, "C14–O15": 1.18}, "bader_charge_e": -0.92, "bader_charges_e": {"Ir1": 0.49, "C2": -0.08, "C5": -0.23, "C7": -0.13, "C10": 0.79, "O11": -1.09, "C12": 0.98, "O13": -1.09, "C14": 0.8, "O15": -1.09, "O16": -0.8}, "work_function_eV": {"clean": 5.75, "with_it": 5.62}, "d_band_centre_of_the_bonded_atoms_when_clean_eV": -2.13, "largest_move_of_a_slab_atom_Å": 0.18, "wavenumbers_cm-1": "1428i 44 53 66 83 84 106 138 159 181 185 231 255 299 338 360 371 383 411 421 435 451 476 504 513 519 537 538 589 665 790 878 983 1006 1019 1058 1132 1190 1307 1388 1425 1752 1797 2022 2943 2979 3011 3058", "structure_Å": "Ir1 0.00 0.00 2.25; C2 0.01 -2.09 3.10; H3 0.56 -2.02 4.05; H4 -1.06 -2.28 3.26; C5 0.64 -2.93 2.10; H6 0.15 -4.17 2.02; C7 2.12 -3.13 2.13; H8 2.67 -2.41 2.76; H9 2.40 -4.15 2.43; C10 2.00 -0.08 2.13; O11 3.01 -0.04 2.74; C12 -0.08 0.88 3.90; O13 -0.12 1.46 4.89; C14 -2.02 -0.29 2.12; O15 -3.00 -0.39 2.76; O16 0.03 -5.41 1.61; Ir(s) -1.48 -0.53 0.13; Ir(s) 1.49 -0.48 0.10; Ir(s) 0.00 1.88 0.05; Ir(s) 0.02 -2.82 0.08; Ir(s) 2.75 -2.91 0.10; Ir(s) -1.35 -5.22 0.08; Ir(s) 1.36 -5.29 0.02"}}, "notes": ["Whatever has over nine atoms other than H is in a wider cell than the rest. Each energy is taken against its own cell's clean slab."], "doubts": ["Some of these results are doubtful; see the notes after them."], "notes_on_the_results": {"doubts": ["Ir(CH2CHCH2)(CO)3* has a ligand that touches its Ir only by another atom than the usual C, which is 2.81 Å away.", "Ir(CH2CHCH2)(CO)3* is 0.35 eV higher in rev-vdW-DF2 in the lowest pose found with no bond past the usual limit."]}, "run_times": ["a search for a fragment's poses with the learned potential PET-MAD (165 atoms): 4,742 s on 16 vCPUs (AMD EPYC).", "a search for a step's saddles with the learned potential PET-MAD, 2 runs (166 atoms): 4,157 to 4,785 s each on 16 vCPUs (AMD EPYC).", "rev-vdW-DF2 search for a saddle and its ends in our DFT code, with the learned potential PET-MAD choosing the steps, 2 runs (166 atoms): 2,854 to 11,311 s each on 16 vCPUs (AMD EPYC).", "rev-vdW-DF2 relaxation of a slab in our DFT code (150 atoms): 177 s on 16 vCPUs (AMD EPYC).", "a run of our DFT code that needed more memory, 2 runs (150 to 166 atoms): 226 to 260 s each on 16 vCPUs (AMD EPYC).", "rev-vdW-DF2 single point on a slab in our DFT code, with a search for lower electronic states, 2 runs (150 to 166 atoms): 759 to 962 s each on 32 vCPUs (AMD EPYC).", "r²SCAN+rVV10 single point on a slab in our DFT code, with a search for lower electronic states, 2 runs (150 to 166 atoms): 475 to 1,005 s each on 16 vCPUs (AMD EPYC).", "optB88-vdW single point on a slab in our DFT code, with a search for lower electronic states, 2 runs (150 to 166 atoms): 189 to 355 s each on 16 vCPUs (AMD EPYC).", "RPBE single point on a slab in our DFT code, with a search for lower electronic states, 2 runs (150 to 166 atoms): 123 to 207 s each on 16 vCPUs (AMD EPYC).", "rev-vdW-DF2 single point on a slab in our DFT code, with a search for lower electronic states (150 atoms): 111 s on 16 vCPUs (AMD EPYC).", "searches for saddles and their ends with a learned potential, and not DFT (166 atoms): 22 s on one shared H100.", "rev-vdW-DF2 force constants of an adsorbate by finite differences in our DFT code, 3 runs (166 atoms): 1,582 to 3,336 s each on 16 vCPUs (AMD EPYC)."]}